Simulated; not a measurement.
{"series": "A molecule breaks one of a surface atom's bonds (the etchant: HF; the proton's relay: NH₃; the surface: β-Si₃N₄(0001) with 6.0 Si–H and 6.0 NH per nm²; the site: 1; the atom's end groups: H; the atom's bonds to the solid: 3; the kind of bond: one to the solid)", "what_changes": "the bond", "about": "These values are gathered from the members' own records, and the series may have further members that aren't given here. A pair of members is compared in the methods that have both. The methods disagree on it if two put it in opposite orders, each by more than any stated margin, and it's otherwise too close to tell if one is within that margin. Signs are counted likewise. A percentage is null where the mean size is within the margin. Agreement between methods doesn't show that they're right.", "quantities": [{"quantity": "the barrier from the lowest earlier minimum on the surface to the saddle, in eV", "methods_and_checks": ["Plane-wave PAW DFT on slabs in VASP 6.6.1, with no zero-point terms. A learned potential proposed the structures, r²SCAN+rVV10 converged them, and any other method is a single point on those. Where 17 saddles from the same search were set against experiments, mostly for small molecules on silicon and metals, r²SCAN+rVV10's energy from the gas was off by 0.38 eV on average (70% of their mean size), and too low in 16. Against seven measured activation energies of eliminations from silanes, halodisilanes and germanes in the gas, r²SCAN+rVV10 with zero-point terms was off by 0.18 eV on average (8%), and missed our mark on the changes between like reactions (0.28 eV off, or about 100% of their mean size). On those molecules ωB97M-V (7%) and CCSD(T) (5%) met our marks. The highest step of one atom's removal didn't predict the measured activation energies of eight whole etches of Si and SiO₂, and missed our mark. Three of those, all by halogens or their atoms, had a stage for which no path to a stable product was found, and the other five were off by 0.8 eV on average (about 80%). These checks, and any counts of repeated searches, are from calculations in our DFT code, another code. The quickest 26 of 28 steps that were searched afresh in both codes had the same sort of outcome, though in one a search found only a part of the path. Their r²SCAN+rVV10 barriers and other energies differed by a mean 0.018 eV (under 2%), and by at most 0.05 eV but for two reaction energies (0.13 and 0.28 eV), whose searches probably found different products. The other 2 weren't compared. RPBE has no dispersion term, so can put a state that dispersion binds, as it does a large adsorbed molecule, far too high. The methods' agreement is therefore also counted without it. A value “on a cluster” is a hybrid's on the slab, corrected to the named method on a cluster that is cut from it, and so isn't independent of that hybrid's."], "members": [{"member": "to *N (a back bond)", "note": "Its own record lists a doubt.", "r²SCAN+rVV10": 1.08, "CCSD(T) on a cluster": 1.22, "HSE06-D3(BJ)": 1.16, "rev-vdW-DF2": 1.06, "RPBE": 1.25, "ωB97M-V on a cluster": 1.17}, {"member": "to *NH (a back bond)", "note": "Its own record lists a doubt. The bond may stay as a dative one, so this is an addition across it.", "r²SCAN+rVV10": 1.08, "CCSD(T) on a cluster": 1.21, "HSE06-D3(BJ)": 1.15, "rev-vdW-DF2": 1.11, "RPBE": 1.56, "ωB97M-V on a cluster": 1.15}], "agreement": {"margin": 0.03, "all methods but CCSD(T) on a cluster and RPBE and ωB97M-V on a cluster": {"on_each_member's_sign": {"agree": 2, "disagree": 0}, "on_each_pair's_order": {"agree": 0, "disagree": 0, "too_close_to_tell": 1}}, "all methods": {"on_each_member's_sign": {"agree": 2, "disagree": 0}, "on_each_pair's_order": {"agree": 0, "disagree": 0, "too_close_to_tell": 1}}, "HSE06-D3(BJ) against r²SCAN+rVV10": {"on_each_member's_sign": {"agree": 2, "disagree": 0}, "on_each_pair's_order": {"agree": 0, "disagree": 0, "too_close_to_tell": 1}, "mean_difference": 0.075, "mean_absolute_difference_as_percent_of_the_mean_size": 6.9, "mean_absolute_difference_in_changes_between_members_as_percent_of_their_mean_size": null}, "rev-vdW-DF2 against r²SCAN+rVV10": {"on_each_member's_sign": {"agree": 2, "disagree": 0}, "on_each_pair's_order": {"agree": 0, "disagree": 0, "too_close_to_tell": 1}, "mean_difference": 0.005, "mean_absolute_difference_as_percent_of_the_mean_size": 2.3, "mean_absolute_difference_in_changes_between_members_as_percent_of_their_mean_size": null}, "CCSD(T) on a cluster against r²SCAN+rVV10": {"on_each_member's_sign": {"agree": 2, "disagree": 0}, "on_each_pair's_order": {"agree": 0, "disagree": 0, "too_close_to_tell": 1}, "mean_difference": 0.135, "mean_absolute_difference_as_percent_of_the_mean_size": 12.5, "mean_absolute_difference_in_changes_between_members_as_percent_of_their_mean_size": null}, "RPBE against r²SCAN+rVV10": {"on_each_member's_sign": {"agree": 2, "disagree": 0}, "on_each_pair's_order": {"agree": 0, "disagree": 0, "too_close_to_tell": 1}, "mean_difference": 0.325, "mean_absolute_difference_as_percent_of_the_mean_size": 30.1, "mean_absolute_difference_in_changes_between_members_as_percent_of_their_mean_size": null}, "ωB97M-V on a cluster against r²SCAN+rVV10": {"on_each_member's_sign": {"agree": 2, "disagree": 0}, "on_each_pair's_order": {"agree": 0, "disagree": 0, "too_close_to_tell": 1}, "mean_difference": 0.08, "mean_absolute_difference_as_percent_of_the_mean_size": 7.4, "mean_absolute_difference_in_changes_between_members_as_percent_of_their_mean_size": null}}}, {"quantity": "the largest rise on the whole way from the reactants to the products, any desorption included, in eV", "methods_and_checks": ["Plane-wave PAW DFT on slabs in VASP 6.6.1, with no zero-point terms. A learned potential proposed the structures, r²SCAN+rVV10 converged them, and any other method is a single point on those. Where 17 saddles from the same search were set against experiments, mostly for small molecules on silicon and metals, r²SCAN+rVV10's energy from the gas was off by 0.38 eV on average (70% of their mean size), and too low in 16. Against seven measured activation energies of eliminations from silanes, halodisilanes and germanes in the gas, r²SCAN+rVV10 with zero-point terms was off by 0.18 eV on average (8%), and missed our mark on the changes between like reactions (0.28 eV off, or about 100% of their mean size). On those molecules ωB97M-V (7%) and CCSD(T) (5%) met our marks. The highest step of one atom's removal didn't predict the measured activation energies of eight whole etches of Si and SiO₂, and missed our mark. Three of those, all by halogens or their atoms, had a stage for which no path to a stable product was found, and the other five were off by 0.8 eV on average (about 80%). These checks, and any counts of repeated searches, are from calculations in our DFT code, another code. The quickest 26 of 28 steps that were searched afresh in both codes had the same sort of outcome, though in one a search found only a part of the path. Their r²SCAN+rVV10 barriers and other energies differed by a mean 0.018 eV (under 2%), and by at most 0.05 eV but for two reaction energies (0.13 and 0.28 eV), whose searches probably found different products. The other 2 weren't compared. RPBE has no dispersion term, so can put a state that dispersion binds, as it does a large adsorbed molecule, far too high. The methods' agreement is therefore also counted without it. A value “on a cluster” is a hybrid's on the slab, corrected to the named method on a cluster that is cut from it, and so isn't independent of that hybrid's."], "members": [{"member": "to *N (a back bond)", "note": "Its own record lists a doubt. In r²SCAN+rVV10 its surface after the step lies 0.43 eV above the lowest product found, so a better way to the gas may need up to that much less.", "r²SCAN+rVV10": 1.09, "CCSD(T) on a cluster": 1.22, "HSE06-D3(BJ)": 1.16, "rev-vdW-DF2": 1.19, "RPBE": 1.25, "ωB97M-V on a cluster": 1.17}, {"member": "to *NH (a back bond)", "note": "Its own record lists a doubt. The bond may stay as a dative one, so this is an addition across it. It includes the relay's own desorption.", "r²SCAN+rVV10": 1.19, "CCSD(T) on a cluster": 1.21, "HSE06-D3(BJ)": 1.2, "rev-vdW-DF2": 1.16, "RPBE": 1.56, "ωB97M-V on a cluster": 1.15}], "agreement": {"margin": 0.03, "all methods but CCSD(T) on a cluster and RPBE and ωB97M-V on a cluster": {"on_each_member's_sign": {"agree": 2, "disagree": 0}, "on_each_pair's_order": {"agree": 0, "disagree": 0, "too_close_to_tell": 1}}, "all methods": {"on_each_member's_sign": {"agree": 2, "disagree": 0}, "on_each_pair's_order": {"agree": 0, "disagree": 0, "too_close_to_tell": 1}}, "HSE06-D3(BJ) against r²SCAN+rVV10": {"on_each_member's_sign": {"agree": 2, "disagree": 0}, "on_each_pair's_order": {"agree": 1, "disagree": 0}, "mean_difference": 0.04, "mean_absolute_difference_as_percent_of_the_mean_size": 3.5, "mean_absolute_difference_in_changes_between_members_as_percent_of_their_mean_size": 60.0}, "rev-vdW-DF2 against r²SCAN+rVV10": {"on_each_member's_sign": {"agree": 2, "disagree": 0}, "on_each_pair's_order": {"agree": 0, "disagree": 0, "too_close_to_tell": 1}, "mean_difference": 0.035, "mean_absolute_difference_as_percent_of_the_mean_size": 5.7, "mean_absolute_difference_in_changes_between_members_as_percent_of_their_mean_size": 130.0}, "CCSD(T) on a cluster against r²SCAN+rVV10": {"on_each_member's_sign": {"agree": 2, "disagree": 0}, "on_each_pair's_order": {"agree": 0, "disagree": 0, "too_close_to_tell": 1}, "mean_difference": 0.075, "mean_absolute_difference_as_percent_of_the_mean_size": 6.6, "mean_absolute_difference_in_changes_between_members_as_percent_of_their_mean_size": 110.0}, "RPBE against r²SCAN+rVV10": {"on_each_member's_sign": {"agree": 2, "disagree": 0}, "on_each_pair's_order": {"agree": 1, "disagree": 0}, "mean_difference": 0.265, "mean_absolute_difference_as_percent_of_the_mean_size": 23.2, "mean_absolute_difference_in_changes_between_members_as_percent_of_their_mean_size": 210.0}, "ωB97M-V on a cluster against r²SCAN+rVV10": {"on_each_member's_sign": {"agree": 2, "disagree": 0}, "on_each_pair's_order": {"agree": 0, "disagree": 0, "too_close_to_tell": 1}, "mean_difference": 0.02, "mean_absolute_difference_as_percent_of_the_mean_size": 5.3, "mean_absolute_difference_in_changes_between_members_as_percent_of_their_mean_size": 120.0}}}, {"quantity": "the saddle's energy from the gas, in eV", "methods_and_checks": ["Plane-wave PAW DFT on slabs in VASP 6.6.1, with no zero-point terms. A learned potential proposed the structures, r²SCAN+rVV10 converged them, and any other method is a single point on those. Where 17 saddles from the same search were set against experiments, mostly for small molecules on silicon and metals, r²SCAN+rVV10's energy from the gas was off by 0.38 eV on average (70% of their mean size), and too low in 16. Against seven measured activation energies of eliminations from silanes, halodisilanes and germanes in the gas, r²SCAN+rVV10 with zero-point terms was off by 0.18 eV on average (8%), and missed our mark on the changes between like reactions (0.28 eV off, or about 100% of their mean size). On those molecules ωB97M-V (7%) and CCSD(T) (5%) met our marks. The highest step of one atom's removal didn't predict the measured activation energies of eight whole etches of Si and SiO₂, and missed our mark. Three of those, all by halogens or their atoms, had a stage for which no path to a stable product was found, and the other five were off by 0.8 eV on average (about 80%). These checks, and any counts of repeated searches, are from calculations in our DFT code, another code. The quickest 26 of 28 steps that were searched afresh in both codes had the same sort of outcome, though in one a search found only a part of the path. Their r²SCAN+rVV10 barriers and other energies differed by a mean 0.018 eV (under 2%), and by at most 0.05 eV but for two reaction energies (0.13 and 0.28 eV), whose searches probably found different products. The other 2 weren't compared. RPBE has no dispersion term, so can put a state that dispersion binds, as it does a large adsorbed molecule, far too high. The methods' agreement is therefore also counted without it. A value “on a cluster” is a hybrid's on the slab, corrected to the named method on a cluster that is cut from it, and so isn't independent of that hybrid's."], "members": [{"member": "to *N (a back bond)", "note": "Its own record lists a doubt.", "r²SCAN+rVV10": -0.11, "CCSD(T) on a cluster": 0.26, "HSE06-D3(BJ)": 0.07, "rev-vdW-DF2": -0.05, "RPBE": 0.68, "ωB97M-V on a cluster": 0.15}, {"member": "to *NH (a back bond)", "note": "Its own record lists a doubt. The bond may stay as a dative one, so this is an addition across it.", "r²SCAN+rVV10": -0.13, "CCSD(T) on a cluster": 0.22, "HSE06-D3(BJ)": 0.04, "rev-vdW-DF2": -0.02, "RPBE": 1.0, "ωB97M-V on a cluster": 0.11}], "agreement": {"margin": 0.03, "all methods but CCSD(T) on a cluster and RPBE and ωB97M-V on a cluster": {"on_each_member's_sign": {"agree": 0, "disagree": 2}, "on_each_pair's_order": {"agree": 0, "disagree": 0, "too_close_to_tell": 1}}, "all methods": {"on_each_member's_sign": {"agree": 0, "disagree": 2}, "on_each_pair's_order": {"agree": 0, "disagree": 1}}, "HSE06-D3(BJ) against r²SCAN+rVV10": {"on_each_member's_sign": {"agree": 0, "disagree": 2}, "on_each_pair's_order": {"agree": 0, "disagree": 0, "too_close_to_tell": 1}, "mean_difference": 0.175, "mean_absolute_difference_as_percent_of_the_mean_size": 145.8, "mean_absolute_difference_in_changes_between_members_as_percent_of_their_mean_size": null}, "rev-vdW-DF2 against r²SCAN+rVV10": {"on_each_member's_sign": {"agree": 1, "disagree": 0, "too_close_to_tell": 1}, "on_each_pair's_order": {"agree": 0, "disagree": 0, "too_close_to_tell": 1}, "mean_difference": 0.085, "mean_absolute_difference_as_percent_of_the_mean_size": 70.8, "mean_absolute_difference_in_changes_between_members_as_percent_of_their_mean_size": null}, "CCSD(T) on a cluster against r²SCAN+rVV10": {"on_each_member's_sign": {"agree": 0, "disagree": 2}, "on_each_pair's_order": {"agree": 0, "disagree": 0, "too_close_to_tell": 1}, "mean_difference": 0.36, "mean_absolute_difference_as_percent_of_the_mean_size": 300.0, "mean_absolute_difference_in_changes_between_members_as_percent_of_their_mean_size": null}, "RPBE against r²SCAN+rVV10": {"on_each_member's_sign": {"agree": 0, "disagree": 2}, "on_each_pair's_order": {"agree": 0, "disagree": 0, "too_close_to_tell": 1}, "mean_difference": 0.96, "mean_absolute_difference_as_percent_of_the_mean_size": 800.0, "mean_absolute_difference_in_changes_between_members_as_percent_of_their_mean_size": null}, "ωB97M-V on a cluster against r²SCAN+rVV10": {"on_each_member's_sign": {"agree": 0, "disagree": 2}, "on_each_pair's_order": {"agree": 0, "disagree": 0, "too_close_to_tell": 1}, "mean_difference": 0.25, "mean_absolute_difference_as_percent_of_the_mean_size": 208.3, "mean_absolute_difference_in_changes_between_members_as_percent_of_their_mean_size": null}}}, {"quantity": "the adsorption energy, in eV", "methods_and_checks": ["Plane-wave PAW DFT on slabs in VASP 6.6.1, with no zero-point terms. A learned potential proposed the structures, r²SCAN+rVV10 converged them, and any other method is a single point on those. Where 17 saddles from the same search were set against experiments, mostly for small molecules on silicon and metals, r²SCAN+rVV10's energy from the gas was off by 0.38 eV on average (70% of their mean size), and too low in 16. Against seven measured activation energies of eliminations from silanes, halodisilanes and germanes in the gas, r²SCAN+rVV10 with zero-point terms was off by 0.18 eV on average (8%), and missed our mark on the changes between like reactions (0.28 eV off, or about 100% of their mean size). On those molecules ωB97M-V (7%) and CCSD(T) (5%) met our marks. The highest step of one atom's removal didn't predict the measured activation energies of eight whole etches of Si and SiO₂, and missed our mark. Three of those, all by halogens or their atoms, had a stage for which no path to a stable product was found, and the other five were off by 0.8 eV on average (about 80%). These checks, and any counts of repeated searches, are from calculations in our DFT code, another code. The quickest 26 of 28 steps that were searched afresh in both codes had the same sort of outcome, though in one a search found only a part of the path. Their r²SCAN+rVV10 barriers and other energies differed by a mean 0.018 eV (under 2%), and by at most 0.05 eV but for two reaction energies (0.13 and 0.28 eV), whose searches probably found different products. The other 2 weren't compared. RPBE has no dispersion term, so can put a state that dispersion binds, as it does a large adsorbed molecule, far too high. The methods' agreement is therefore also counted without it. A value “on a cluster” is a hybrid's on the slab, corrected to the named method on a cluster that is cut from it, and so isn't independent of that hybrid's."], "members": [{"member": "to *N (a back bond)", "note": "Its own record lists a doubt.", "r²SCAN+rVV10": -1.18, "CCSD(T) on a cluster": -0.96, "HSE06-D3(BJ)": -1.09, "rev-vdW-DF2": -1.11, "RPBE": -0.57, "ωB97M-V on a cluster": -1.02}, {"member": "to *NH (a back bond)", "note": "Its own record lists a doubt. The bond may stay as a dative one, so this is an addition across it.", "r²SCAN+rVV10": -1.21, "CCSD(T) on a cluster": -0.99, "HSE06-D3(BJ)": -1.11, "rev-vdW-DF2": -1.13, "RPBE": -0.56, "ωB97M-V on a cluster": -1.04}], "agreement": {"margin": 0.03, "all methods but CCSD(T) on a cluster and RPBE and ωB97M-V on a cluster": {"on_each_member's_sign": {"agree": 2, "disagree": 0}, "on_each_pair's_order": {"agree": 0, "disagree": 0, "too_close_to_tell": 1}}, "all methods": {"on_each_member's_sign": {"agree": 2, "disagree": 0}, "on_each_pair's_order": {"agree": 0, "disagree": 0, "too_close_to_tell": 1}}, "HSE06-D3(BJ) against r²SCAN+rVV10": {"on_each_member's_sign": {"agree": 2, "disagree": 0}, "on_each_pair's_order": {"agree": 0, "disagree": 0, "too_close_to_tell": 1}, "mean_difference": 0.095, "mean_absolute_difference_as_percent_of_the_mean_size": 7.9, "mean_absolute_difference_in_changes_between_members_as_percent_of_their_mean_size": 33.3}, "rev-vdW-DF2 against r²SCAN+rVV10": {"on_each_member's_sign": {"agree": 2, "disagree": 0}, "on_each_pair's_order": {"agree": 0, "disagree": 0, "too_close_to_tell": 1}, "mean_difference": 0.075, "mean_absolute_difference_as_percent_of_the_mean_size": 6.3, "mean_absolute_difference_in_changes_between_members_as_percent_of_their_mean_size": 33.3}, "CCSD(T) on a cluster against r²SCAN+rVV10": {"on_each_member's_sign": {"agree": 2, "disagree": 0}, "on_each_pair's_order": {"agree": 0, "disagree": 0, "too_close_to_tell": 1}, "mean_difference": 0.22, "mean_absolute_difference_as_percent_of_the_mean_size": 18.4, "mean_absolute_difference_in_changes_between_members_as_percent_of_their_mean_size": 0.0}, "RPBE against r²SCAN+rVV10": {"on_each_member's_sign": {"agree": 2, "disagree": 0}, "on_each_pair's_order": {"agree": 0, "disagree": 0, "too_close_to_tell": 1}, "mean_difference": 0.63, "mean_absolute_difference_as_percent_of_the_mean_size": 52.7, "mean_absolute_difference_in_changes_between_members_as_percent_of_their_mean_size": 133.3}, "ωB97M-V on a cluster against r²SCAN+rVV10": {"on_each_member's_sign": {"agree": 2, "disagree": 0}, "on_each_pair's_order": {"agree": 0, "disagree": 0, "too_close_to_tell": 1}, "mean_difference": 0.165, "mean_absolute_difference_as_percent_of_the_mean_size": 13.8, "mean_absolute_difference_in_changes_between_members_as_percent_of_their_mean_size": 33.3}}}, {"quantity": "the reaction energy, in eV", "methods_and_checks": ["Plane-wave PAW DFT on slabs in VASP 6.6.1, with no zero-point terms. A learned potential proposed the structures, r²SCAN+rVV10 converged them, and any other method is a single point on those. Where 17 saddles from the same search were set against experiments, mostly for small molecules on silicon and metals, r²SCAN+rVV10's energy from the gas was off by 0.38 eV on average (70% of their mean size), and too low in 16. Against seven measured activation energies of eliminations from silanes, halodisilanes and germanes in the gas, r²SCAN+rVV10 with zero-point terms was off by 0.18 eV on average (8%), and missed our mark on the changes between like reactions (0.28 eV off, or about 100% of their mean size). On those molecules ωB97M-V (7%) and CCSD(T) (5%) met our marks. The highest step of one atom's removal didn't predict the measured activation energies of eight whole etches of Si and SiO₂, and missed our mark. Three of those, all by halogens or their atoms, had a stage for which no path to a stable product was found, and the other five were off by 0.8 eV on average (about 80%). These checks, and any counts of repeated searches, are from calculations in our DFT code, another code. The quickest 26 of 28 steps that were searched afresh in both codes had the same sort of outcome, though in one a search found only a part of the path. Their r²SCAN+rVV10 barriers and other energies differed by a mean 0.018 eV (under 2%), and by at most 0.05 eV but for two reaction energies (0.13 and 0.28 eV), whose searches probably found different products. The other 2 weren't compared. RPBE has no dispersion term, so can put a state that dispersion binds, as it does a large adsorbed molecule, far too high. The methods' agreement is therefore also counted without it. A value “on a cluster” is a hybrid's on the slab, corrected to the named method on a cluster that is cut from it, and so isn't independent of that hybrid's."], "members": [{"member": "to *N (a back bond)", "note": "Its own record lists a doubt. It's to the lowest product found, which is at another bond or site than the path. The path's own is -0.09 eV in r²SCAN+rVV10.", "r²SCAN+rVV10": -0.52, "HSE06-D3(BJ)": -0.34, "rev-vdW-DF2": -0.39, "RPBE": -0.15}, {"member": "to *NH (a back bond)", "note": "Its own record lists a doubt. The bond may stay as a dative one, so this is an addition across it.", "r²SCAN+rVV10": -0.01, "CCSD(T) on a cluster": 0.12, "HSE06-D3(BJ)": 0.09, "rev-vdW-DF2": 0.04, "RPBE": 0.42, "ωB97M-V on a cluster": 0.05}], "agreement": {"margin": 0.03, "all methods but RPBE and CCSD(T) on a cluster and ωB97M-V on a cluster": {"on_each_member's_sign": {"agree": 1, "disagree": 0, "too_close_to_tell": 1}, "on_each_pair's_order": {"agree": 1, "disagree": 0}}, "all methods": {"on_each_member's_sign": {"agree": 1, "disagree": 0, "too_close_to_tell": 1}, "on_each_pair's_order": {"agree": 1, "disagree": 0}}, "HSE06-D3(BJ) against r²SCAN+rVV10": {"on_each_member's_sign": {"agree": 1, "disagree": 0, "too_close_to_tell": 1}, "on_each_pair's_order": {"agree": 1, "disagree": 0}, "mean_difference": 0.14, "mean_absolute_difference_as_percent_of_the_mean_size": 52.8, "mean_absolute_difference_in_changes_between_members_as_percent_of_their_mean_size": 15.7}, "rev-vdW-DF2 against r²SCAN+rVV10": {"on_each_member's_sign": {"agree": 1, "disagree": 0, "too_close_to_tell": 1}, "on_each_pair's_order": {"agree": 1, "disagree": 0}, "mean_difference": 0.09, "mean_absolute_difference_as_percent_of_the_mean_size": 34.0, "mean_absolute_difference_in_changes_between_members_as_percent_of_their_mean_size": 15.7}, "RPBE against r²SCAN+rVV10": {"on_each_member's_sign": {"agree": 1, "disagree": 0, "too_close_to_tell": 1}, "on_each_pair's_order": {"agree": 1, "disagree": 0}, "mean_difference": 0.4, "mean_absolute_difference_as_percent_of_the_mean_size": 150.9, "mean_absolute_difference_in_changes_between_members_as_percent_of_their_mean_size": 11.8}}}]}